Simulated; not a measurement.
{"formula": "Ca3CuGe3", "space_group": "C2/m", "property": "Bader charges", "method": {"name": "r²SCAN, with Bader's analysis of the density", "program": "our DFT code", "known_error": "In our tests on over 100 crystals, our DFT code's and VASP's mean charges of an element differed by 0.01 e in the median, and by about 0.3 e at most, in perchlorates, where our DFT code's match a calculation with all the electrons."}, "notes": ["Sites are numbered by element in the order of the structure's list, and are given only where an element's atoms differ by 0.05 e or more.", "A Bader charge is not an oxidation state: in a salt it's usually smaller, and in an alloy it also counts how the atoms share the space.", "Our own script averages the atoms' charges, and gives any maximum of the density on a bond between two like atoms of a non-metal or metalloid to those atoms.", "Electrons between the atoms, as in an electride, count as an atom's unless the density has a maximum there."], "values": {"mean_charges_e": {"Ca": 1.36, "Cu": -0.39, "Ge": -1.23}, "charges_of_unlike_sites_e": {"Ge1": -0.89, "Ge2": -1.32, "Ge3": -1.46}, "mean_basin_volumes_Å3": {"Ca": 14.6, "Cu": 19.0, "Ge": 30.9}}, "structure": {"cell": {"a": 10.599, "b": 4.41, "c": 14.233, "beta": 110.96}, "sites": [["Ca", "4i", 0.0435, 0, 0.3849], ["Ca", "4i", 0.0982, 0, 0.9203], ["Ca", "4i", 0.2478, 0, 0.2305], ["Cu", "4i", 0.2488, 0, 0.6031], ["Ge", "4i", 0.3691, 0, 0.4577], ["Ge", "4i", 0.3902, 0, 0.9237], ["Ge", "4i", 0.455, 0, 0.7655]], "relaxed_in": "r²SCAN", "starting_structure": "a calculated one from the Alexandria database"}, "ground_state": {"method": "r²SCAN", "program": "our DFT code", "energy_above_hull_meV_per_atom": 0, "magnetic_order": "none"}, "run_times": {"this_property": ["Our DFT code, r²SCAN single point with Bader charges (14 atoms, 288 k-points): 20 s on 16 vCPUs (AMD EPYC)."]}}